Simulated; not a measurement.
{"formula": "Ti9Se2", "space_group": "Pbam", "property": "surface energy and work function", "of": {"face": "(0 1 0)", "terminations": ["Ti, with Se at 0.18 Å beneath it as cut", "Ti, with Se at 0.18 Å beneath it as cut"]}, "method": {"name": "r²SCAN on a slab", "program": "dft"}, "notes": ["The cut breaks 25.4 Ti–Se (2.63 to 2.64 Å) and 25.4 Ti–Ti (3.16 to 3.36 Å) bonds per nm², for the two new faces together.", "The slab's two sides end in the same planes, but their atoms may lie differently, so its energy and stress are their means, and any pair of numbers has one for each.", "The slab is bare and stoichiometric. A learned potential (PET-OMat) chose its cut and starting positions, from which r²SCAN relaxed it.", "The remaining notes are on the crystal's structure and ground state.", "r²SCAN can give a metal moments that are too large, or that the real one lacks, and can choose the wrong order."], "caution": "Some of these results are doubtful; see the notes after them.", "structure": {"cell": {"a": 6.857, "b": 15.548, "c": 3.439}, "sites": [["Ti", "2a", 0, 0, 0], ["Ti", "4g", 0.1092, 0.4203, 0], ["Ti", "4g", 0.2194, 0.2095, 0], ["Ti", "4h", 0.0992, 0.8598, 0.5], ["Ti", "4h", 0.2165, 0.5555, 0.5], ["Se", "4h", 0.0158, 0.302, 0.5]], "relaxed_in": "r²SCAN", "starting_structure": "a calculated one from the Materials Project", "slab": {"atoms": 44, "thickness_A": 15.5, "surface_cell": {"a": 6.88, "b": 7.67, "gamma": 63.4}}}, "values": {"mean_surface_energy_J_per_m2": null, "work_function_eV": null}, "ground_state": {"method": "r²SCAN", "program": "dft", "energy_above_hull_meV_per_atom": 8, "magnetic_order": "antiferromagnetic"}, "notes_on_the_results": {"notes": ["The slab, or the cell that it's set against, may not have kept the crystal's state of spins and orbitals. So its figures are unreliable, and none is given as a value.", "The remaining notes are on the crystal's structure and ground state.", "Against the structure on which the magnetic orders were first compared, the lowest one's relaxation strains the crystal by up to 1.1% and shifts atoms by up to 0.05 Å."], "on_the_method": {"known_error": "None applies, since it gives no value."}}, "run_times": {"this_property": ["The learned potential PET-OMat, first guess at the structure, which DFT may not use (44 atoms): 9 s on 4 vCPUs (Intel Xeon).", "The learned potential PET-OMat, screening and relaxations of candidate slabs, 3 runs (at most 96 atoms): from 76 s (1 face) to 2.5 min (5 faces) on 16 vCPUs, summing to 5.2 min.", "r²SCAN relaxation in a fixed cell, with its SCF unconverged (44 atoms, 30 k-points, spin-polarised, cell with vacuum): 34 min on 16 vCPUs (AMD EPYC).", "r²SCAN relaxation in a fixed cell, 3 runs (spin-polarised, cell with vacuum): from 2.1 h (88 atoms, 18 k-points, 7 steps) to 11 h (44 atoms, 30 k-points, 9 steps) on 32 vCPUs (AMD EPYC), summing to 17 h.", "r²SCAN single point (44 atoms, 64 k-points, spin-polarised, cell with vacuum): 70 min on 16 vCPUs (AMD EPYC).", "r²SCAN single point, 3 runs (spin-polarised): from 16 min (44 atoms, 320 k-points) to 3.9 h (88 atoms, 32 k-points, cell with vacuum) on 32 vCPUs (AMD EPYC), summing to 5.8 h.", "r²SCAN single point, with its SCF unconverged, 2 runs (88 atoms, 32 k-points, spin-polarised, cell with vacuum): 7.6 to 15 h each on 32 vCPUs (AMD EPYC).", "r²SCAN single point, out of memory (88 atoms, 32 k-points, spin-polarised, cell with vacuum): 13 s on 32 vCPUs (AMD EPYC).", "Together these used 1502 vCPU-hours.", "These runs were for 3 cuts of its faces together."]}}